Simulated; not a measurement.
{"formula": "La3Co7Zn2", "space_group": "R-3m", "property": "magnetic ground state among collinear orders", "method": {"name": "r²SCAN", "program": "dft", "known_error": "On metals of V to Ni other than oxides and halides in our tests, it told rightly whether a magnet has a net moment or is an antiferromagnet in 82 of 96, made strong magnets' net moments 14% too large on average, and gave moments to 13 of 22 that have no magnetic order. Its competing phases and elements may have used any of our builds. Put on one zero, their energies agreed within 0.13 meV per atom in nine of ten, but about one magnetic run in fifty ended in another state."}, "notes": ["The moments are spins alone, and a site's is that within a sphere whose radius is about 0.4 of its atom's shortest bond.", "A label such as La1 counts that element's sites, in the structure's order.", "r²SCAN puts the magnetic metals Cr, Fe and Co too low in energy beside many of their compounds, so one that has been made can seem unstable, most of all where that element is among its competing phases.", "Plain r²SCAN's moments in the antiferromagnetic metals that we tested were about right where the measured ones are large, but 1 to 2 μB too high where those are about 2 μB or less. Plain r²SCAN also gives moments, small or large, to many metals that have no magnetic order."], "caution": "Some of these results are doubtful; see the notes after them.", "values": {"magnetic_order": "antiferromagnetic", "kind_of_order_is_decided_in_this_method": true, "net_moment_μB_per_formula_unit": 0.0, "site_moments_μB": {"La1": [0.17, -0.17], "La2": [0.23, -0.23, 0.09, -0.09], "Co1": [1.51, -1.51], "Co2": [1.74, -1.74, 1.67, -1.67]}, "list_of_orders": [{"order": "the ground state's order (spins opposed in none of the Co2–Co2 pairs at 2.49 Å, half of the Co1–Co2 pairs at 2.73 Å and none of the Co2–Co2 pairs at 4.22 Å)", "energy_meV_per_magnetic_atom": -6.2}, {"order": "parallel spins", "energy_meV_per_magnetic_atom": 0}, {"order": "spins opposed in none of the Co2–Co2 pairs at 2.49 Å, none of the Co1–Co2 pairs at 2.73 Å and all of the Co2–Co2 pairs at 4.22 Å", "energy_meV_per_magnetic_atom": 6.2}]}, "structure": {"cell": {"a": 5.073, "c": 26.55}, "sites": [["La", "3a", 0, 0, 0], ["La", "6c", 0, 0, 0.1395], ["Co", "3b", 0, 0, 0.5], ["Co", "18h", 0.1643, 0.8357, 0.4129], ["Zn", "6c", 0, 0, 0.3321]], "relaxed_in": "r²SCAN", "starting_structure": "a calculated one from the Alexandria database"}, "ground_state": {"method": "r²SCAN", "program": "dft", "energy_above_hull_meV_per_atom": 108}, "notes_on_the_results": {"notes": ["By their coarse meshes of k-points, the list's energies can be several meV off.", "Spins are parallel out to 2.57 Å, and opposed in half of the Co1–Co2 pairs at 2.73 Å. The spins form (001) layers 2.3 to 4.2 Å apart, three up and three down.", "This is the lowest state found from 13 collinear starts. The list's distances and energies, per Co, are from rougher runs with fewer k-points, on the structure relaxed from parallel spins. With the two compared states relaxed and with the full k-points, this state lies 6.3 meV per Co below parallel spins. The list leaves out further states, from +17.0 up.", "In its magnetic order, a distortion shifts atoms by up to 0.04 Å, which is averaged out in the structure that is given."]}}